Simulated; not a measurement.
{"formula": "TiMo5Si2", "space_group": "P-4m2", "property": "relaxed structure and formation energy", "method": {"name": "r²SCAN", "program": "dft", "known_error": "On alloys and other crystals with few anions or none in our tests, it missed measured formation enthalpies by 0.05 eV per atom and volumes by 1.5% on average. Its competing phases and elements may have used any of our builds. Put on one zero, their energies agreed within 0.13 meV per atom in nine of ten, but about one magnetic run in fifty ended in another state."}, "notes": ["A learned potential took the relaxation's first steps, and DFT finished it. No distortion of lower symmetry was looked for, except any that an order of spins or orbitals brings, so the crystal may be unstable against one.", "The hull is built from a list of measured and predicted phases of these elements, in the same method. Most of those were relaxed by a learned potential and then loosely by DFT, which in a few left the potential's cell as it was.", "In our tests the cohesive energies of 22 transition metals missed by 0.4 eV per atom on average, and a compound carries its elements' errors in proportion.", "The states at the Fermi level are averaged over about 0.1 eV.", "A label such as Mo1 counts that element's sites, in the structure's order.", "The formation energy is relative to ω-Ti (lower in r²SCAN than its usual form), bcc Mo and diamond Si.", "Our list of phases has no other structure of this formula, so none was compared."], "structure": {"cell": {"a": 4.909, "c": 4.836}, "sites": [["Ti", "1a", 0, 0, 0], ["Mo", "1d", 0, 0, 0.5], ["Mo", "4k", 0.2506, 0.5, 0.2516], ["Si", "2g", 0, 0.5, 0.7542]], "relaxed_in": "r²SCAN", "before_relaxation": {"source": "a guess, made by putting other elements into another crystal's structure, and relaxing or resizing it with learned potentials", "space_group": "P-4m2", "cell": {"a": 4.897, "c": 4.872}, "sites": [["Ti", "1a", 0, 0, 0], ["Mo", "1d", 0, 0, 0.5], ["Mo", "4k", 0.2492, 0.5, 0.2517], ["Si", "2g", 0, 0.5, 0.7523]]}}, "values": {"formation_energy_eV_per_atom": -0.439, "energy_above_hull_meV_per_atom": 0, "cohesive_energy_eV_per_atom": 5.71, "band_gap_eV": 0.0, "states_at_fermi_level_per_eV_per_atom": 0.43, "unenhanced_sommerfeld_coefficient_mJ_per_K2_per_mol_of_atoms": 1.02, "density_g_per_cm3": 8.32, "volume_Å3_per_atom": 14.57, "magnetic_order": "none", "dimensions_of_bonding": 3, "is_polar": false, "nearest_neighbours_Å": {"Ti–Mo": 2.42, "Mo–Mo": 2.45, "Mo–Si": 2.7}, "neighbours": {"Ti": "10 Mo (2 at 2.42 and 8 at 3.00 Å, the nearest two 180° apart) and 4 Si at 2.73 Å", "Mo1": "2 Ti at 2.42 Å (180° apart), 4 Si at 2.75 Å and 8 Mo at 3.00 Å", "Mo2": "8 Mo (2 at 2.45 to 2.46 and 6 at 2.96 to 3.00 Å), 4 Si (1 at 2.70, 1 at 2.72 and 2 at 2.74 Å) and 2 Ti at 3.00 Å", "Si": "10 Mo at 2.70 to 2.75 Å and 2 Ti at 2.73 Å [icosahedron]"}, "lowest_mixture_of_other_formulas": [{"formula": "Mo3Si", "space_group": "Pm-3n", "share_of_atoms": 0.55, "formation_energy_eV_per_atom": -0.329, "structure_is_from": "the Materials Project"}, {"formula": "TiMoSi", "space_group": "Pnma", "share_of_atoms": 0.338, "formation_energy_eV_per_atom": -0.655, "structure_is_by_analogy": true}, {"formula": "TiMo8", "space_group": "I4/mmm", "share_of_atoms": 0.113, "formation_energy_eV_per_atom": -0.084, "structure_is_from": "OQMD"}], "energy_above_that_mixture_meV_per_atom": -28}, "notes_on_the_results": {"notes": ["The relaxed crystal is itself among the listed phases, one built by analogy with a form of VMo₅Si₂.", "No lower state came from starting with parallel spins."]}, "run_times": {"relaxation_and_ground_state": ["The learned potential PET-MAD, first guess at the structure, which DFT may not use (8 atoms): 12 s on 4 vCPUs (Intel Xeon).", "r²SCAN single point, 5 runs (8 atoms): from 9 s (250 k-points, light settings) to 17 s (686 k-points) on 4 vCPUs (AMD EPYC), summing to 65 s.", "r²SCAN relaxation (8 atoms, 320 k-points, 7 steps): 18 s on 4 vCPUs (AMD EPYC).", "r²SCAN single point with band energies (8 atoms, 360 k-points, bands at 193 k-points): 22 s on 4 vCPUs (AMD EPYC).", "Together these used 7.8 vCPU-minutes."]}}